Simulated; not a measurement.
{"formula": "BaMgPdSn2", "space_group": "P4/nmm", "property": "plasma frequency and Fermi velocity", "method": {"name": "r²SCAN", "program": "The DFT code and BoltzTraP2 26.3.1", "known_error": "In our tests on 28 metals, its plasma frequencies missed the measured ones by 13% in the median and were mostly too high, most of all in the magnets Fe and FeSn, at 1.7 and 2.6 times the measured."}, "notes": ["BoltzTraP2 interpolated the bands from 216 irreducible k-points. The sums over the Fermi surface are at 300 K, without spin–orbit coupling. The plasma frequency is Drude's, unscreened. All electrons are taken to have one mean free path λ, which isn't calculated. Correlations that make electrons heavier are left out."], "values": {"plasma_frequency_eV": 4.11, "rms_fermi_velocity_1e5_m_per_s": 6.22, "resistivity_times_mean_free_path_1e-16_ohm_m2": 19.0, "lowest_plasma_frequency_eV": 2.92, "highest_plasma_frequency_eV": 4.59, "resistivity_times_mean_free_path_along_best_axis_1e-16_ohm_m2": 15.2, "resistivity_times_mean_free_path_along_worst_axis_1e-16_ohm_m2": 37.7}, "structure": {"origin_choice": 2, "cell": {"a": 4.781, "c": 11.684}, "sites": [["Ba", "2c", 0.25, 0.25, 0.2625], ["Mg", "2a", 0.75, 0.25, 0], ["Pd", "2c", 0.25, 0.25, 0.615], ["Sn", "2b", 0.75, 0.25, 0.5], ["Sn", "2c", 0.25, 0.25, 0.8488]], "relaxed_in": "r²SCAN", "starting_structure": "a calculated one from the Open Quantum Materials Database"}, "ground_state": {"method": "r²SCAN", "program": "dft", "energy_above_hull_meV_per_atom": 25, "magnetic_order": "none"}, "notes_on_the_results": {"notes": ["The plasma frequency is 4.59 eV in the ab plane and 2.92 along c, with a root mean square of 4.11. On their own k-mesh, these sums have 0.45 states per eV and atom at the Fermi level.", "The resistivity times λ is 15.2 × 10⁻¹⁶ Ω m² in the ab plane and 37.7 along c, with a harmonic mean of 19.0."]}, "run_times": {"this_property": ["r²SCAN single point with band energies (10 atoms, 192 k-points, bands at 40 k-points): 23 s on 4 vCPUs (AMD EPYC).", "r²SCAN single point with band energies, 4 runs (10 atoms, 192 k-points): from 12 s (bands at 90 k-points) to 19 s (bands at 320 k-points) on 16 vCPUs (AMD EPYC), summing to 59 s.", "BoltzTraP2, band interpolation and Boltzmann transport, 3 runs (10 atoms, 5 bands): from 4 s (40 irreducible k-points) to 4 s (216 irreducible k-points) on 4 vCPUs (AMD EPYC), summing to 12 s.", "Together these used 18 vCPU-minutes."]}}